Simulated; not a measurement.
{"formula": "C14H17FN2O2S", "space_group": "P2_1", "property": "effective masses", "method": {"name": "r²SCAN+rVV10 without spin–orbit coupling or phonons, as the bare bands' conductivity masses, averaged over each edge's carriers at 300 K", "program": "The DFT code and BoltzTraP2 26.3.1"}, "notes": ["A carrier's mass is the harmonic mean over directions.", "The distance to the next band is the least at one k-point, among the states within 0.1 eV of the edge.", "A density-of-states mass gives the effective density of states at 300 K, and can lie under the conductivity mass where a band isn't parabolic.", "Values are capped at 50 mₑ. A heavier mass is only rough, and the interpolation's noise can make it far too light.", "Coordinates of k are in the reciprocal axes of the conventional cell.", "The remaining notes are on the crystal's structure and ground state.", "In a crystal of molecules, the gap in r²SCAN+rVV10 was typically 35 to 45% narrower than by G₀W₀ in our tests."], "values": {"electron_mass_mₑ": 7.0, "electron_masses_by_direction_mₑ": {"along b": 3.6, "along a": 7.2, "normal to the ab plane": "over 50"}, "electron_density_of_states_mass_mₑ": 6.5, "effective_density_of_conduction_states_at_300_K_per_cm3": 4.1e+20, "conduction_bottom_at": "zone-boundary point k = (0.5, 0, 0)", "distance_to_the_next_conduction_band_eV": 0.0, "hole_mass_mₑ": 11, "hole_masses_by_direction_mₑ": {"along b": 6.3, "along a": 10, "normal to the ab plane": "over 50"}, "hole_density_of_states_mass_mₑ": 7.7, "effective_density_of_valence_states_at_300_K_per_cm3": 5.3e+20, "valence_top_at": "Γ", "distance_to_the_next_valence_band_eV": 0.0}, "structure": {"cell": {"a": 5.817, "b": 10.77, "c": 10.978, "beta": 102.02}, "sites": [["C", "2a", 0.0269, 0, 0.1613], ["C", "2a", 0.0457, 0.4748, 0.9655], ["C", "2a", 0.0711, 0.8524, 0.8493], ["C", "2a", 0.0956, 0.9004, 0.9776], ["C", "2a", 0.1102, 0.6046, 0.4291], ["C", "2a", 0.1368, 0.0954, 0.5461], ["C", "2a", 0.154, 0.3279, 0.2408], ["C", "2a", 0.2036, 0.737, 0.4492], ["C", "2a", 0.2389, 0.9539, 0.2286], ["C", "2a", 0.2768, 0.5115, 0.5051], ["C", "2a", 0.2813, 0.7692, 0.8524], ["C", "2a", 0.305, 0.8493, 0.0463], ["C", "2a", 0.3774, 0.8785, 0.1711], ["C", "2a", 0.3882, 0.1916, 0.9846], ["H", "2a", 0.0829, 0.5553, 0.7913], ["H", "2a", 0.0828, 0.8026, 0.3929], ["H", "2a", 0.1308, 0.1246, 0.4501], ["H", "2a", 0.1683, 0.2456, 0.2988], ["H", "2a", 0.2093, 0.512, 0.0187], ["H", "2a", 0.2013, 0.0002, 0.5578], ["H", "2a", 0.2009, 0.4185, 0.4991], ["H", "2a", 0.2205, 0.7607, 0.5475], ["H", "2a", 0.261, 0.155, 0.6081], ["H", "2a", 0.2306, 0.246, 0.9492], ["H", "2a", 0.2985, 0.9747, 0.3264], ["H", "2a", 0.3138, 0.3591, 0.2138], ["H", "2a", 0.3119, 0.5411, 0.6024], ["H", "2a", 0.3758, 0.7459, 0.4251], ["H", "2a", 0.3634, 0.1363, 0.0639], ["H", "2a", 0.4429, 0.5082, 0.4738], ["H", "2a", 0.423, 0.1319, 0.9102], ["O", "2a", 0.3269, 0.5795, 0.2357], ["O", "2a", 0.3277, 0.71, 0.766], ["N", "2a", 0.0036, 0.923, 0.7316], ["N", "2a", 0.4112, 0.7719, 0.9718], ["S", "2a", 0.0846, 0.5763, 0.26], ["F", "2a", 0.4183, 0.3341, 0.7625]], "relaxed_in": "r²SCAN+rVV10", "starting_structure": "a measured one from the Crystallography Open Database"}, "ground_state": {"method": "r²SCAN+rVV10", "program": "dft", "energy_above_hull_meV_per_atom": 244, "magnetic_order": "none"}, "notes_on_the_results": {"notes": ["Electrons, whose edge lies at the zone-boundary point k = (0.5, 0, 0): 3.60 mₑ along b, 7.21 along a and 67 normal to the ab plane, with a harmonic mean of 6.95. Their density-of-states mass, with all bands and valleys, is 6.48 mₑ. At the edge's own wavevector, the next band lies 0.20 eV higher. Among the states within 0.1 eV of the edge, that vertical distance falls to zero.", "Holes, whose edge lies at Γ: 6.26 mₑ along b, 9.97 along a and 240 normal to the ab plane, with a harmonic mean of 11.4. Their density-of-states mass, with all bands and valleys, is 7.69 mₑ. At the edge's own wavevector, the next band lies 0.11 eV lower. Among the states within 0.1 eV of the edge, that vertical distance falls to zero."], "on_the_method": {"known_error": "We have no test on crystals of molecules or on bands as narrow as its electrons' and holes', whose masses depend strongly on the functional, and whose real carriers often hop as small polarons."}}, "run_times": {"this_property": ["r²SCAN+rVV10 single point with band energies, 5 runs (74 atoms, 16 k-points): from 30 s (bands at 29 k-points) to 3.9 min (bands at 320 k-points) on 16 vCPUs, summing to 8.6 min.", "BoltzTraP2, band interpolation and Boltzmann transport (74 atoms, 6 bands, 343 irreducible k-points): 3 s on 4 vCPUs (AMD EPYC).", "Together these used 2.3 vCPU-hours."]}}